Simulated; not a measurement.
{"formula": "Mg2Ir2In", "space_group": "Immm", "property": "optical response and colour of a metal", "method": {"name": "r²SCAN", "program": "dft", "known_error": "In our tests on 21 metals, its reflectance near 633 nm missed the measured one by 4 percentage points in the median, but by 19 to 28 in copper, TiN and AuAl₂, and in an earlier test by 38 in VN."}, "notes": ["The spectrum is that of independent particles, without local fields or spin–orbit coupling. The free electrons' damping isn't calculated, but taken as 0.1 eV. The transitions between bands are smeared by 0.1 eV, and their lifetimes, which would smooth peaks and dips, are left out.", "A reflectance is a flat surface's at normal incidence, and the colour is that of its mirror reflection in daylight. They and ε are means over polarisations. The film is free-standing and has that mean ε, and the sunlight is AM1.5G. The sphere is far smaller than the wavelength, and a value for a range is a mean over photon energy.", "The lowest plasmon is taken as the first energy at which ε₁ rises through zero with an ε₂ under 2, or under 5 if that zero is sharp. The strongest peak of energy loss can lie far higher. Over 8 eV ε₁ often grazes zero, so the plasmon can be many eV wide, and another zero could have counted. Its energy hasn't been tested against measurement."], "values": {"unscreened_plasma_energy_of_free_electrons_eV": 3.98, "least_unscreened_plasma_energy_over_polarisations_eV": 2.55, "polarisation_of_plasmon_and_onset": "along a", "lowest_plasmon_eV": 15.12, "interband_onset_eV": null, "reflectance_percent": {"450 nm": 46, "550 nm": 52, "633 nm": 54, "650 nm": 54}, "permittivity_at_633_nm": {"ε1": -1.4, "ε2": 21}, "interband_ε2": {"0.5 eV": 24, "0.75 eV": 18, "1 eV": 19, "1.25 eV": 25, "1.5 eV": 27, "2 eV": 20, "3 eV": 8.9, "5 eV": 9.9}, "plasmonic_quality_−ε1/ε2_at_633_nm": 0.07, "colour_CIELAB": {"L*": 77, "a*": 0, "b*": 6, "C*": 6}, "sunlight_absorbed_by_an_opaque_piece_percent": 46, "daylight_through_a_10_nm_film_percent": 27, "width_of_hyperbolic_range_eV": 0.0, "absorption_of_a_small_sphere_in_water_um2_per_um3": {"400 to 700 nm": 17, "700 to 1350 nm": 5.1}, "mean_interband_ε2_from_800_to_2500_nm": 22}, "structure": {"cell": {"a": 4.207, "b": 5.76, "c": 7.449}, "sites": [["Mg", "4i", 0, 0, 0.3008], ["Ir", "4g", 0, 0.2839, 0], ["In", "2b", 0, 0.5, 0.5]], "relaxed_in": "r²SCAN", "starting_structure": "a calculated one from the Alexandria database"}, "ground_state": {"method": "r²SCAN", "program": "dft", "energy_above_hull_meV_per_atom": 66, "magnetic_order": "none"}, "notes_on_the_results": {"notes": ["The free electrons' plasma energy is 3.98 eV (5.1 along a, 3.8 along b and 2.5 along c). The plasmon is given for light polarised along a, where the crystal conducts best. That polarisation's ε₁ first rises through zero at 0.93 eV, but with an ε₂ of 18 that is too damped to count as a plasmon. The lowest zero that is sharp, or has little loss, is the plasmon at 15.12 eV.", "Up to 8 eV, the mean ε₂ of the transitions between bands has local peaks of 27 at 1.4 eV and 12 at 4.4 eV. For light polarised along a, the ε₂ of the transitions between bands is already over 1 at 0.3 eV, the lowest energy that is looked at, so no onset is given. A clear window, in which it stays under 1 just above the plasmon, is looked for only where the plasmon lies under 5 eV.", "At 633 nm, by axis, ε is −9.8 + 30i along a, 0.30 + 11i along b and 5.3 + 22i along c. Depending on the polarisation, it reflects 66% along a, 44% along b and 52% along c, a contrast of 23 points by the unrounded values.", "The absorption of a small sphere of it in water has no strong, clear peak between 0.5 and 5 eV, but rises to 50 μm² per μm³ by 5 eV. The sphere's plasmon needs ε₁ near −3.5 and a small ε₂.", "From 0.51 eV to 3.86 eV, ε₁ is negative for one polarisation and positive for another, and that is the widest of several such stretches. But to count as hyperbolic it has to be larger in size than ε₂ in both, and no such range is 0.05 eV wide. Within that stretch it comes nearest at 0.76 eV, where ε is −19 + 20i along a, −7.9 + 32i along b and 12 + 13i along c."]}, "run_times": {"this_property": ["r²SCAN single point with independent-particle optics (5 atoms, 600 k-points, 73 bands, k·p interpolation between the k-points): 1.7 min on 4 vCPUs (Intel Xeon)."]}}